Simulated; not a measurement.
{"formula": "KCu2VS4", "space_group": "Ama2", "property": "Raman spectrum", "method": {"name": "harmonic modes at Γ, from force constants, Born charges and Raman tensors by perturbation theory in r²SCAN, with Placzek's formula for a powder's areas at 532 nm and 300 K, off resonance", "program": "The DFT code, with our own scripts for the modes, their symmetries and their areas", "known_error": "In our tests on 40 insulators, half of 110 measured Raman lines were met within 1.4%, and nine in ten within 7%; the line of largest area was the one that is measured strongest in 8 of 10 crystals (whose spectra we took from memory), and no efficiency was set against a measured one."}, "notes": ["Strongest means of largest area. Widths aren't calculated, and a narrow line may stand taller.", "Only a few kinds of bond are examined in naming a mode's motion, so it may also stretch others.", "Copper's filled 3d levels lie too high in r²SCAN, which often makes the gap far too narrow, so the electrons' response may be several times too large.", "Stability away from Γ wasn't calculated.", "The remaining notes are on the crystal's structure and ground state.", "r²SCAN puts Cu's and Ag's filled d levels too high, so such a compound's gap is typically 0.6 to 1.1 eV too narrow, and can close."], "caution": "Some of these results are doubtful; see the notes after them.", "structure": {"cell": {"a": 7.345, "b": 17.975, "c": 5.368}, "sites": [["K", "4b", 0.25, 0.1822, 0], ["Cu", "4a", 0, 0, 0.2585], ["Cu", "4b", 0.25, 0.393, 0.2407], ["V", "4b", 0.25, 0.3906, 0.741], ["S", "4b", 0.25, 0.2938, 0.5049], ["S", "4b", 0.25, 0.4923, 0.5063], ["S", "8c", 0.0072, 0.3915, 0.976]], "relaxed_in": "r²SCAN", "starting_structure": "a calculated one from the Materials Project"}, "values": {"lines_allowed_by_symmetry": 45, "strongest_line_cm-1": 400, "strongest_line_percent_of_area": 34, "strongest_line_efficiency_1e-9_per_cm_per_sr": 2200, "total_efficiency_1e-9_per_cm_per_sr": 6400, "lines": [{"frequency_cm-1": 43, "symmetry": "B1", "area_percent_of_strongest": null, "kinetic_energy_and_motion": "K 46%, S 35%, Cu 16%"}, {"frequency_cm-1": 56, "symmetry": "A2", "area_percent_of_strongest": 2, "kinetic_energy_and_motion": "K 93%"}, {"frequency_cm-1": 57, "symmetry": "B1", "area_percent_of_strongest": "<1", "kinetic_energy_and_motion": "K 41%, Cu 35%, S 24%"}, {"frequency_cm-1": 65, "symmetry": "B2", "area_percent_of_strongest": 3, "kinetic_energy_and_motion": "S 32%, K 29%, Cu 26%"}, {"frequency_cm-1": 67, "symmetry": "A1", "area_percent_of_strongest": 2, "kinetic_energy_and_motion": "K 91%"}, {"frequency_cm-1": 68, "symmetry": "A2", "area_percent_of_strongest": 16, "kinetic_energy_and_motion": "S 60%, Cu 29%"}, {"frequency_cm-1": 72, "symmetry": "B2", "area_percent_of_strongest": 1, "kinetic_energy_and_motion": "K 67%, S 16%"}, {"frequency_cm-1": 79, "symmetry": "A1", "area_percent_of_strongest": 4, "kinetic_energy_and_motion": "K 43%, Cu 41%"}, {"frequency_cm-1": 90, "symmetry": "B2", "area_percent_of_strongest": 3, "kinetic_energy_and_motion": "K 77%"}, {"frequency_cm-1": 91, "symmetry": "A2", "area_percent_of_strongest": "<1", "kinetic_energy_and_motion": "Cu 55%, S 41%"}, {"frequency_cm-1": 96, "symmetry": "A2", "area_percent_of_strongest": 5, "kinetic_energy_and_motion": "Cu 62%, S 33%"}, {"frequency_cm-1": 97, "symmetry": "A1", "area_percent_of_strongest": 8, "kinetic_energy_and_motion": "K 49%, Cu 37%"}, {"frequency_cm-1": 98, "symmetry": "B1", "area_percent_of_strongest": 2, "kinetic_energy_and_motion": "Cu 60%, S 37%"}, {"frequency_cm-1": 99, "symmetry": "B2", "area_percent_of_strongest": 3, "kinetic_energy_and_motion": "Cu 69%, S 16%, K 15%"}, {"frequency_cm-1": 118, "symmetry": "A1", "area_percent_of_strongest": 12, "kinetic_energy_and_motion": "Cu 53%, S 31%"}, {"frequency_cm-1": 142, "symmetry": "B1", "area_percent_of_strongest": 1, "kinetic_energy_and_motion": "S 56%, Cu 41%"}, {"frequency_cm-1": 157, "symmetry": "B2", "area_percent_of_strongest": 3, "kinetic_energy_and_motion": "Cu 84%"}, {"frequency_cm-1": 180, "symmetry": "A2", "area_percent_of_strongest": 2, "kinetic_energy_and_motion": "S 62%, V 32%"}, {"frequency_cm-1": 181, "symmetry": "A1", "area_percent_of_strongest": 14, "kinetic_energy_and_motion": "Cu 36%, V 35%, S 29%"}, {"frequency_cm-1": 194, "symmetry": "B1", "area_percent_of_strongest": 5, "kinetic_energy_and_motion": "S 39%, Cu 38%, V 23%"}, {"frequency_cm-1": 200, "symmetry": "B2", "area_percent_of_strongest": 6, "kinetic_energy_and_motion": "Cu 57%, S 26%, V 16%"}, {"frequency_cm-1": 206, "symmetry": "B2", "area_percent_of_strongest": 1, "kinetic_energy_and_motion": "Cu 48%, S 38%"}, {"frequency_cm-1": 208, "symmetry": "A1", "area_percent_of_strongest": 5, "kinetic_energy_and_motion": "Cu 51%, S 34%"}, {"frequency_cm-1": 219, "symmetry": "B1", "area_percent_of_strongest": 3, "kinetic_energy_and_motion": "S 63%, Cu 34%; stretches Cu–S"}, {"frequency_cm-1": 221, "symmetry": "A2", "area_percent_of_strongest": 11, "kinetic_energy_and_motion": "S 75%, Cu 21%; stretches Cu–S"}, {"frequency_cm-1": 239, "symmetry": "A1", "area_percent_of_strongest": 11, "kinetic_energy_and_motion": "S 83%"}, {"frequency_cm-1": 244, "symmetry": "B2", "area_percent_of_strongest": 3, "kinetic_energy_and_motion": "S 74%, Cu 17%; stretches Cu–S"}, {"frequency_cm-1": 259, "symmetry": "A1", "area_percent_of_strongest": 11, "kinetic_energy_and_motion": "S 82%, Cu 16%; stretches Cu–S"}, {"frequency_cm-1": 261, "symmetry": "B2", "area_percent_of_strongest": "<1", "kinetic_energy_and_motion": "S 79%, Cu 16%; stretches Cu–S"}, {"frequency_cm-1": 268, "symmetry": "B1", "area_percent_of_strongest": "<1", "kinetic_energy_and_motion": "S 79%, Cu 21%; stretches Cu–S"}, {"frequency_cm-1": 273, "symmetry": "A2", "area_percent_of_strongest": 2, "kinetic_energy_and_motion": "S 81%, Cu 18%; stretches Cu–S"}, {"frequency_cm-1": 293, "symmetry": "B1", "area_percent_of_strongest": 1, "kinetic_energy_and_motion": "S 81%, Cu 17%; stretches Cu–S"}, {"frequency_cm-1": 297, "symmetry": "A1", "area_percent_of_strongest": 5, "kinetic_energy_and_motion": "S 83%; stretches Cu–S"}, {"frequency_cm-1": 302, "symmetry": "B2", "area_percent_of_strongest": "<1", "kinetic_energy_and_motion": "S 91%; stretches Cu–S"}, {"frequency_cm-1": 305, "symmetry": "B2", "area_percent_of_strongest": "<1", "kinetic_energy_and_motion": "S 85%; stretches Cu–S"}, {"frequency_cm-1": 312, "symmetry": "A2", "area_percent_of_strongest": 13, "kinetic_energy_and_motion": "S 97%; stretches Cu–S"}, {"frequency_cm-1": 315, "symmetry": "A1", "area_percent_of_strongest": 19, "kinetic_energy_and_motion": "S 99%; stretches Cu–S"}, {"frequency_cm-1": 400, "symmetry": "A1", "area_percent_of_strongest": 100, "kinetic_energy_and_motion": "S 96%; stretches V–S"}, {"frequency_cm-1": 401, "symmetry": "B2", "area_percent_of_strongest": "<1", "kinetic_energy_and_motion": "S 95%; stretches V–S"}, {"frequency_cm-1": 451, "symmetry": "A1", "area_percent_of_strongest": 6, "kinetic_energy_and_motion": "S 49%, V 49%; stretches V–S"}, {"frequency_cm-1": 453, "symmetry": "B2", "area_percent_of_strongest": 2, "kinetic_energy_and_motion": "S 51%, V 48%; stretches V–S"}, {"frequency_cm-1": 461, "symmetry": "A2", "area_percent_of_strongest": "<1", "kinetic_energy_and_motion": "V 50%, S 49%; stretches V–S"}, {"frequency_cm-1": 461, "symmetry": "B1", "area_percent_of_strongest": 1, "kinetic_energy_and_motion": "S 49%, V 49%; stretches V–S"}, {"frequency_cm-1": 484, "symmetry": "A1", "area_percent_of_strongest": 3, "kinetic_energy_and_motion": "V 51%, S 48%; stretches V–S"}, {"frequency_cm-1": 487, "symmetry": "B2", "area_percent_of_strongest": 1, "kinetic_energy_and_motion": "V 53%, S 46%; stretches V–S"}], "optical_modes_by_where_symmetry_allows_them": {"Raman": "9A2", "Raman and infrared": "13A1 + 9B1 + 14B2"}, "mean_electronic_permittivity": 5.59}, "ground_state": {"method": "r²SCAN", "program": "dft", "energy_above_hull_meV_per_atom": 0, "magnetic_order": "none"}, "notes_on_the_results": {"notes": ["Its lines under 50 cm⁻¹ aren't counted among the strongest, in the shares or in the efficiencies. They lie close to the laser's own line, and their areas go nearly as the inverse square of an unsure frequency. As calculated, and in percent of the strongest line above 50 cm⁻¹, the area is under 1 at 43 cm⁻¹.", "In the vibration at 400 cm⁻¹, with the largest move of an atom taken as 0.1 Å, the first-order changes of length include +0.03 to +0.12 Å for V–S (2.15 to 2.22 Å long, and changing most at 2.22), +0.02 to +0.03 Å for Cu–S (2.27 to 2.29 Å long) and −0.08 to 0.00 Å for K–S (3.33 to 3.70 Å long, and changing most at 3.41).", "For the three strongest lines above 50 cm⁻¹, the sites with at least 15% of the kinetic energy are: S2 (46%) and S3 (39%) in the A1 line at 400 cm⁻¹; S2 (48%) and S3 (45%) in the A1 line at 315 cm⁻¹; S1 (43%), Cu2 (22%) and S3 (16%) in the A2 line at 68 cm⁻¹. An element's sites are numbered in the structure's order.", "With a least direct gap of only 1.35 eV in r²SCAN, the Raman strengths are rough, and in our test a gap of 1.2 eV gave ZnO the wrong strongest line. They grow fast as a gap narrows, so any error in the gap shows in them, and a laser of 2.33 eV that is near the real gap, or above it, gives other strengths, by resonance.", "Polar modes are given at their transverse frequencies, with only the Raman area that is scattered within about 15 cm⁻¹ of those. Their longitudinal and oblique waves scatter at other frequencies, up to 497 cm⁻¹, and are left out of the lines, the total and the shares."]}, "run_times": {"this_property": ["r²SCAN DFPT Γ-point phonons, permittivity and Born charges with their ground state (16 atoms, 72 k-points, further k-points of its own for the field's response): 6.8 min on 4 vCPUs (Intel Xeon Platinum 8488C).", "r²SCAN DFPT Γ-point phonons with their ground state (16 atoms, 240 k-points): 9 s on one H100 GPU.", "r²SCAN DFPT Raman tensors and χ⁽²⁾ with their ground state (16 atoms, 75 k-points, further k-points of its own for the field's response): 4.5 min on 16 vCPUs (Intel Xeon).", "Together these used 98 vCPU-minutes and 9 s of an H100."]}}